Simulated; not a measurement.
{"formula": "TiGeO4", "space_group": "Cmmm", "property": "pair of antisites", "of": {"defect": "Ge and Ti on each other's sites", "charge": 0}, "method": {"name": "r²SCAN supercell, relaxed in a fixed cell", "program": "dft", "known_error": "It wasn't checked against measurement; in our tests larger cells changed it by up to 0.52 eV, and may change it by more where the two atoms aren't neighbours or leave their sites."}, "notes": ["Two nearby atoms of unlike elements, from among Ge and Ti, were exchanged in a supercell of 96 atoms that repeats every 10.7 Å, and all atoms were relaxed in the fixed cell.", "Only the neutral defect was calculated, though in a crystal with a gap a charged one may cost less.", "The remaining notes are on the crystal's structure and ground state.", "The gap in r²SCAN is typically 20 to 30% too narrow, by our tests."], "structure": {"cell": {"a": 6.384, "b": 6.42, "c": 2.894}, "sites": [["Ti", "2a", 0, 0, 0], ["Ge", "2c", 0.5, 0, 0.5], ["O", "4h", 0.2002, 0, 0.5], ["O", "4i", 0, 0.3098, 0]], "relaxed_in": "r²SCAN", "starting_structure": "a calculated one, made by putting other elements into a structure from the Materials Project or the Crystallography Open Database and relaxing it with the learned potential PET-OMat"}, "values": {"energy_to_exchange_two_nearby_atoms_eV": 0.37}, "ground_state": {"method": "r²SCAN", "program": "dft", "energy_above_hull_meV_per_atom": 15, "magnetic_order": "none"}, "notes_on_the_results": {"notes": ["The cheapest pair is Ge–Ti (3.52 Å), whose exchange takes 0.37 eV.", "The mean distance to the atoms that were nearest to each site goes from 1.90 to 1.95 Å with Ti on Ge's site (6 O) and from 1.95 to 1.90 Å with Ge on Ti's site (6 O).", "The crystal's gap in r²SCAN is 1.71 eV, and the swap leaves no level deep in it, and no free electrons or holes.", "A learned potential (PET-OMat) gave DFT its first guesses, and found no other low minimum by pushing the atoms around this pair, leaving aside any in which it goes back. Also relaxed: Ge–Ti (3.50 Å), at the same energy."]}, "run_times": {"this_property": ["The learned potential PET-OMat, relaxations of a supercell with an antisite pair (96 atoms, 2 defect positions): 56 s on 16 vCPUs (AMD EPYC).", "r²SCAN relaxation in a fixed cell, 3 runs (96 atoms, 8 k-points, 5 steps): 26 to 31 s each on 16 vCPUs (AMD EPYC), summing to 86 s.", "r²SCAN single point, 6 runs (96 atoms): from 32 s (8 k-points, spin-polarised) to 50 s (3×3×3 k-mesh) on 16 vCPUs (AMD EPYC), summing to 3.8 min.", "r²SCAN single point, 2 runs (6 atoms): 4 s (432 k-points) and 5 s (128 k-points) on 4 vCPUs (Intel Xeon).", "Together these used 98 vCPU-minutes.", "Its runs, timed or not, include those on the perfect crystal."]}}